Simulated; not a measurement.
{"formula": "MnNiRhGa", "space_group": "F-43m", "property": "magnetic moments under pressure", "method": {"name": "r²SCAN, from cells of slightly less and more volume with the shape and atoms relaxed, at 0 K", "program": "dft", "known_error": "In our tests of r²SCAN on three strongly magnetic metals, the net moment's fall with pressure was within 12% of the measured one in two of them, but three times too small in YFe₂, and in 29 crystals whose d ln m/d ln V was 1 or more, another meta-GGA found no magnetic order in half, and typically differed by a factor of two in the rest."}, "notes": ["The remaining notes are on the crystal's structure and ground state.", "r²SCAN can give a metal moments that are too large, or that the real one lacks, and can choose the wrong order."], "structure": {"cell": {"a": 5.922}, "sites": [["Mn", "4a", 0, 0, 0], ["Ni", "4c", 0.25, 0.25, 0.25], ["Rh", "4d", 0.75, 0.75, 0.75], ["Ga", "4b", 0.5, 0.5, 0.5]], "relaxed_in": "r²SCAN", "starting_structure": "a calculated one from the Open Quantum Materials Database"}, "values": {"log_moment_slope_with_log_volume": 0.36, "hydrostatic_bulk_modulus_GPa": 182}, "ground_state": {"method": "r²SCAN", "program": "dft", "energy_above_hull_meV_per_atom": 14, "magnetic_order": "ferromagnetic"}, "notes_on_the_results": {"notes": ["With 2% less and more volume (steps of 0.02 in ln V), and the shape and atoms relaxed, in the same magnetic order, the pressure changes by +3.81 and −3.46 GPa, which is a bulk modulus of 182 GPa.", "The integral of the spin density's size, which is 1.35 μB per atom, changes by −0.72% when squeezed and by +0.70% when stretched, so d ln m/d ln V is 0.36. The net moment changes by −0.022 and +0.022 μB per formula unit."]}, "run_times": {"this_property": ["r²SCAN relaxation in a fixed cell, 3 runs (4 atoms, 16×16×16 k-mesh, spin-polarised, 1 step): 7 to 12 s each on 16 vCPUs, summing to 28 s."]}}